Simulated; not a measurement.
{"formula": "PuNbO6", "space_group": "R-3", "property": "effective masses", "method": {"name": "r²SCAN without spin–orbit coupling or phonons, as the bare bands' conductivity masses, averaged over each edge's carriers at 300 K", "program": "The DFT code and BoltzTraP2 26.3.1", "known_error": "We have no test on magnets or on f bands, whose masses depend strongly on the functional."}, "notes": ["A carrier's mass is the harmonic mean over directions.", "The distance to the next band is the least at one k-point, among the states within 0.1 eV of the edge.", "The masses are averaged over magnetic domains.", "The moments are held in their order, which a real crystal may have lost at 300 K. Another order, even of nearly the same energy, can halve or double a heavy mass.", "In reality an actinide's 5f bands are much changed by spin–orbit coupling and by correlation, which are left out, so the figures for any edge that is made of them are only a rough guide.", "The remaining notes are on the crystal's structure and ground state.", "A partly filled 5f shell has several states in r²SCAN, and a calculation can end in one that is up to 0.1 eV per atom above the lowest, with another gap and another ranking of the magnetic orders.", "r²SCAN puts the filled 5f levels of plutonium too high and the empty ones too low, so the real gap may be much wider than r²SCAN's, as it was by 1.5 to 2 eV in our tests of three dioxides.", "With spin–orbit coupling a gap in r²SCAN is usually too narrow, so it needn't be nearer the real one than the gap without.", "r²SCAN can choose the wrong magnetic order, or give one to a crystal that really has none."], "caution": "The crystal's structure or ground state is in some doubt; see the notes after the results.", "values": {"electron_mass_mₑ": 1.3, "electron_masses_by_direction_mₑ": {"in the ab plane": 1.3, "along c": 1.1}, "electron_density_of_states_mass_mₑ": 2.6, "effective_density_of_conduction_states_at_300_K_per_cm3": 1.1e+20, "distance_to_the_next_conduction_band_of_its_spin_eV": 0.0, "hole_mass_mₑ": 2.0, "hole_masses_by_direction_mₑ": {"in the ab plane": 1.9, "along c": 2.3}, "hole_density_of_states_mass_mₑ": 7.0, "effective_density_of_valence_states_at_300_K_per_cm3": 4.6e+20, "distance_to_the_next_valence_band_of_its_spin_eV": 0.02}, "structure": {"cell": {"a": 5.387, "c": 13.715}, "sites": [["Pu", "3a", 0, 0, 0], ["Nb", "3b", 0, 0, 0.5], ["O", "18f", 0.0016, 0.4174, 0.2497]], "relaxed_in": "r²SCAN", "starting_structure": "a calculated one from the Alexandria database"}, "ground_state": {"method": "r²SCAN", "program": "dft", "energy_above_hull_meV_per_atom": 168, "magnetic_order": "antiferromagnetic"}, "notes_on_the_results": {"notes": ["The magnetic cell is twice as large as the crystal's primitive cell. That folds the bands, so the next band can be the same one, brought from another wavevector.", "The remaining notes are on the crystal's structure and ground state.", "The ground state's moments on plutonium are the spins alone, without the orbital moments that spin–orbit coupling brings. The real moments on plutonium, and their order, may be quite different, or they may vanish."]}, "run_times": {"this_property": ["r²SCAN single point with band energies, 6 runs (16 atoms, 200 k-points, spin-polarised): from 52 s (bands at 132 k-points) to 2.9 min (bands at 274 k-points) on 16 vCPUs, summing to 11 min.", "BoltzTraP2, band interpolation and Boltzmann transport (16 atoms, 20 bands, 665 irreducible k-points): 13 s on 4 vCPUs (AMD EPYC).", "Together these used 3.0 vCPU-hours."]}}